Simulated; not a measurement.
{"property": "capture of carriers at a defect's level", "host": "α-quartz SiO₂", "formula": "SiO2", "space_group": "P3_221", "defect": "As on a site of Si next to N on a site of O", "symbol": "As_Si–N_O", "level": "(-1/-2)", "method": "Every value is calculated by DFT, and not measured, in our plane-wave PAW DFT code. Each is under its method's name: the screened hybrid HSE06; DD-r²SCAN, which is r²SCAN with a share of 1/ε∞ = 0.417 of unscreened exact exchange; the middle-range hybrid HISS; or plain r²SCAN, whose gap is too narrow. The cell has 144 sites, on r²SCAN's lattice, with one mean-value k-point and smooth cutoffs centred on 510 eV (HSE06 and HISS) and 540 eV (DD-r²SCAN and r²SCAN). Each charge's start came from a search of many sites, shapes and spins in r²SCAN and HSE06, on an earlier build. HSE06 relaxed those starts. To find two states that a downhill path joins, one charge's structure is then given the other charge and relaxed. Each method relaxed both states at those spins, and followed each along the line through the minima, with closed shells kept unpolarised. Lower electronic states were searched for at both minima's structures, and not at the other points. The points take a looser SCF tolerance than the default, which moved a test's energy by under 0.2 meV. Where the carrier leaves its orbital on the defect, the difference of the two curves is extended as a straight line. Levels have Kumagai and Oba's correction (Phys. Rev. B 89, 195205), and count from that method's own band edges. The ions beyond the cell are added, as a second vibration that a point charge displaces, to the relaxation energies, Huang–Rhys factors, light, barriers and cross-sections. Cross-sections follow Alkauskas, Yan and Van de Walle (Phys. Rev. B 90, 075202), on each method's anharmonic curves. All take HSE06's electron–phonon coupling with the bands within 26 meV of the edge, uncorrected for the cell's charge, and a point charge's Sommerfeld factor at HSE06's harmonic mean mass. That analysis is by our own code. There is no spin–orbit coupling, dispersion term, vibrational entropy or narrowing of the gap by vibrations.", "lab_check": {"result": "This kind missed most of the marks that were set before it was compared with measurements. Only its levels passed. The figures are HSE06's, mostly for Si, Ge and GaN, and no gate oxide or silicon nitride was checked.", "levels": "Passed in HSE06 and DD-r²SCAN, and missed in the other two. 55 of 57 were found, and missed by 0.13 eV on average (10% of the gap), and by up to 0.67. DD-r²SCAN's missed by 0.13, HISS's by 0.18 and r²SCAN's by 0.28. Differences within a host missed by 0.14 eV, which is 90% of their mean size, though those over 0.2 eV had the right sign in 93% of pairs. The only three in oxides (Ga₂O₃ and ZnO) were all about 0.4 eV too shallow (34 to 71% of their depth). HSE06's gaps of GaN and AlN are 8% too narrow, and the other hybrids' 5 to 16% too wide. Oxides' gaps may be further off.", "relaxation_energies": "Missed. 20 were too large by 0.17 eV on average (53% of the measured mean), as an offset and not a factor, and the other hybrids' were larger still. In GaN about 0.07 eV of that comes from how the measured ones are defined. Changes within a host were good to 28%, and those over 0.1 eV had the right sign in 96% of pairs. Ten phonon energies were 37% too low, largely as they leave out the ions beyond the cell.", "light": "Missed. All 16 energies were too low, by 0.45 eV on average (17%; DD-r²SCAN's missed by 12% and HISS's by 11%) and by up to 1.3 in ZnO, though changes over 0.2 eV within a host all had the right sign. Ten widths in GaN were within 11% on average, but their order was unreliable.", "cross_sections": "Missed badly. 30 of 44 got a value. The 16 that release under three times their relaxation energy were off by a median factor of 10, and by up to 10⁵. The other 14 were off by a median factor of about 6,000, and by up to 10¹⁰ or more, nearly all too low, as were all 7 at attractive centres.", "barriers": "Missed. The cross-sections' own had a value for only 11, which missed by 0.02 eV on average, or as much as their size. Of the 16 classical barriers on the curves, 8 were under 0.1 eV, and the rest were 0.12 to 2.3 eV. So a high barrier or a small cross-section here doesn't show that the real capture is slow."}, "known_error": "A random sample, of 69 levels of 25 defects, was repeated in HSE06 in a cell about twice as large, at one k-point. In gaps over 2 eV the levels moved by 0.3% of the gap on average, the relaxation energies by 1.5% of their mean and the barriers by 5% of theirs. In narrower gaps those were 1.3%, 7% and 27%, the last mostly in a few cases. Cross-sections typically moved under twofold, but at worst by over 10⁵ (in Ge). By the later, fuller set of those repeats, about one in nine distances between the minima, and one in seven Huang–Rhys factors, moved by 10% or more. Searching 26 crossings in all coordinates changed their barriers by about 20% of their mean, and lowered 5 by over 0.1 eV. In a small cell, VASP's HSE06 repeated 172 sums of the two relaxation energies to 0.3% of their mean in the wider gaps, and to 0.5% in the narrower. In one more it ended in another electronic state, and was 55% higher. A barrier that rests on an extended curve is rough. Searching 61 defects again, with three times the random moves, found a lower state at 7 of their 183 stable charges (4%).", "definitions": "Q is the mass-weighted distance along the straight line from the higher charge's minimum (x = 0) to the lower's (x = 1). A charge's relaxation energy is its energy at the other's structure above its own minimum. Its phonon energy is from the cell's curvature along Q about that minimum, and its Huang–Rhys factor counts the phonons in its relaxation. A barrier on the curves is the least classical energy at which the two states meet, with the carrier at its band's edge. Tunnelling or a crossing off the line can make a real activation energy far lower, and a repulsive centre's field adds to it. Marcus's is (released − λ)²/4λ, for the mean relaxation energy λ, where the two are within twofold. A capture is inverted if it releases more than the final charge's relaxation energy. Light's energies are vertical ones, between the level and that band's edge. They're given where they lie in the gap and both charges keep the carrier on the defect, and don't show that it glows. A width is at half height, for a Gaussian. It takes one vibration along the line for all those in the cell, and so is narrower than they would give wherever soft and stiff ones both take part. A cross-section is for direct capture by many phonons alone, into one final structure, and is the coefficient over √(3kT/m), with the density-of-states mass. It leaves out capture through excited or hydrogen-like states, other vibrations, Auger capture and light, so a real one can be far larger. The carrier is taken to be in its band, though many oxides trap holes by themselves. A host's atom between the sites, with an empty site beside it, has sometimes just swung aside by about 1 Å, with its bonds whole. A small v is a vacancy.", "notes_with_values_in_HSE06_unless_they_name_another_method": ["Some of these results are doubtful; see the notes after them."], "band_gap_eV": {"HSE06": 7.82, "DD-r²SCAN": 10.58, "HISS": 8.97, "r²SCAN": 6.61}, "level_above_valence_band_eV": {"HSE06": 5.99, "DD-r²SCAN": 7.88, "HISS": 6.74, "r²SCAN": 5.1}, "distance_between_the_minima_u½Å": {"HSE06": 3.82, "DD-r²SCAN": 4.16, "HISS": 4.04, "r²SCAN": 3.79}, "longest_move_of_an_atom_Å": {"HSE06": 0.35, "DD-r²SCAN": 0.36, "HISS": 0.35, "r²SCAN": 0.36}, "part_of_each_relaxation_energy_from_ions_beyond_the_cell_eV": 0.33, "states": [{"charge": -1, "net_spin_μB": 1, "structure_in_HSE06": "One As lies on a 4-fold site of Si, with 1 N at 1.69 Å and 3 O at 1.80 to 1.95 Å. One N lies on a 2-fold site of O, with 1 Si at 1.64 Å and 1 As at 1.69 Å. Those two atoms are 1.69 Å apart.", "relaxation_energy_eV": {"HSE06": 1.56, "DD-r²SCAN": 1.8, "HISS": 1.74, "r²SCAN": 1.46}, "phonon_energy_meV": {"HSE06": 29, "DD-r²SCAN": 31, "HISS": 31, "r²SCAN": 28}, "Huang_Rhys_factor": {"HSE06": 45.0, "DD-r²SCAN": 49.0, "HISS": 48.0, "r²SCAN": 43.0}}, {"charge": -2, "net_spin_μB": 0, "structure_in_HSE06": "One O lies between the sites, with 1 Si at 1.58 Å and 1 As at 1.94 Å. One As lies 0.38 Å from a 4-fold site of Si, with 1 N at 1.73 Å and 3 O at 1.88 to 2.30 Å. One N lies 0.37 Å from a 2-fold site of O, with 1 Si at 1.62 Å and 1 As at 1.73 Å. A 2-fold site of O is empty, 1.07 Å from the O, 1.28 Å from the As and 2.58 Å from the N.", "relaxation_energy_eV": {"HSE06": 1.82, "DD-r²SCAN": 2.05, "HISS": 2.03, "r²SCAN": 1.71}, "phonon_energy_meV": {"HSE06": 28, "DD-r²SCAN": 27, "HISS": 27, "r²SCAN": 28}, "Huang_Rhys_factor": {"HSE06": 56.0, "DD-r²SCAN": 67.0, "HISS": 65.0, "r²SCAN": 52.0}}], "electron_capture": {"reaction": "As_Si–N_O(-1) + e⁻ → As_Si–N_O(-2)", "centre": "repulsive", "energy_released_eV": {"HSE06": 1.83, "DD-r²SCAN": 2.7, "HISS": 2.23, "r²SCAN": 1.51}, "barrier_on_the_curves_eV": {"HSE06": 0.0, "DD-r²SCAN": 0.06, "HISS": 0.01, "r²SCAN": 0.01}, "Marcus's_barrier_eV": {"HSE06": 0.0, "DD-r²SCAN": 0.08, "HISS": 0.02, "r²SCAN": 0.0}, "emitted_light_eV": {"DD-r²SCAN": 0.66, "HISS": 0.21}, "absorbed_light_that_frees_the_carrier_eV": {"HSE06": 3.39, "DD-r²SCAN": 4.5, "HISS": 3.97, "r²SCAN": 2.97}, "doubts_on_the_cross_section": "A point charge overstates the repulsion of so heavy or weakly screened a carrier.", "direct_multiphonon_cross_section_at_300_K_cm²": {"HSE06": 8.4e-19, "DD-r²SCAN": 2.4e-19, "HISS": 7.9e-19, "r²SCAN": 6.8e-19}, "its_range_among_the_hybrids_in_decades": 0.5, "in_HSE06": {"coupling_eV_per_u½Å": 0.037, "coupling_taken_at": "As_Si–N_O(-2)", "Sommerfeld_factor_at_300_K": 3.5e-05, "coefficient_at_300_K_cm³_per_s": 1.4e-11, "cross_section_cm²": {"150 K": 4.3e-20, "450 K": 3.1e-18}, "its_activation_energy_near_300_K_eV": 0.09}}, "hole_capture": {"reaction": "As_Si–N_O(-2) + h⁺ → As_Si–N_O(-1)", "centre": "attractive", "energy_released_eV": {"HSE06": 5.99, "DD-r²SCAN": 7.88, "HISS": 6.74, "r²SCAN": 5.1}, "barrier_rests_on_an_extended_curve_in": "HSE06, DD-r²SCAN, HISS and r²SCAN", "barrier_on_the_curves_eV": {"HSE06": "over 2.5", "DD-r²SCAN": "over 2.5", "HISS": "over 2.5", "r²SCAN": "over 2.5"}, "Marcus's_barrier_eV": {"HSE06": "over 2.5", "DD-r²SCAN": "over 2.5", "HISS": "over 2.5", "r²SCAN": 1.95}, "emitted_light_eV": {"HSE06": 4.43, "DD-r²SCAN": 6.08, "HISS": 5.0, "r²SCAN": 3.64}, "its_width_at_0_K_eV": {"HSE06": 0.6, "DD-r²SCAN": 0.62, "HISS": 0.61, "r²SCAN": 0.59}, "absorbed_light_that_frees_the_carrier_eV": {"HSE06": 7.81, "DD-r²SCAN": 9.92, "HISS": 8.77}, "doubts_on_the_cross_section": "In HSE06 the capture releases over three times its relaxation energy, where one vibration gives far too little, and other routes usually take over. An attractive centre often captures much faster through its hydrogen-like states.", "direct_multiphonon_cross_section_at_300_K_cm²": {"HSE06": "under 1e-24", "DD-r²SCAN": "under 1e-24", "HISS": "under 1e-24", "r²SCAN": "under 1e-24"}, "in_HSE06": {"coupling_eV_per_u½Å": 0.01, "coupling_taken_at": "As_Si–N_O(-1)", "Sommerfeld_factor_at_300_K": 130.0}}, "agreement_between_methods": {"the_level_lies": {"in the gap's upper half": "HSE06, DD-r²SCAN, HISS and r²SCAN"}, "the_lower_barrier_on_the_curves_is": {"the electron's": "HSE06, DD-r²SCAN, HISS and r²SCAN"}, "the_electron's_capture_is": {"inverted": "HSE06, DD-r²SCAN and HISS", "not inverted": "r²SCAN"}, "the_hole's_capture_is": {"inverted": "HSE06, DD-r²SCAN, HISS and r²SCAN"}, "range_of_λ_among_the_hybrids_as_percent_of_its_mean": 13}, "atoms_in_HSE06": {"orbital_that_takes_the_carrier": "By Löwdin's projections at x = 0.5 and one k-point, which can make like atoms differ, it has 39% on As1 (mostly s), 21% on O3 (mostly p), 16% on O2 (mostly p) and 12% on N1 (mostly p), and 1% on the half of the atoms that is furthest from the defect.", "bonds_and_near_distances_that_change_most_Å_from_-1_to_-2": ["O3–As1 1.952 → 2.298", "O1–As1 1.800 → 1.884", "O2–As1 1.856 → 1.936", "O3–Si2 1.597 → 1.556", "As1–N1 1.693 → 1.731", "O4–Si2 1.632 → 1.662"], "columns": "atom | place at x = 0, in Å from the defect's middle | move to x = 1, in Å | moments at x = 0 and 1, in μB | Bader charges likewise", "nearest_atoms": ["As1 | -0.82 -0.05 -0.20 | -0.06 0.17 -0.04 | 0.37 0.00 | 2.19 1.76", "N1 | 0.82 0.05 0.20 | -0.01 0.06 -0.09 | 0.09 0.00 | -1.87 -1.96", "Si1 | 1.65 -0.50 1.50 | -0.06 0.03 -0.09 | 0.01 0.00 | 3.30 3.29", "O1 | -0.93 -1.38 -1.41 | -0.03 0.02 0.01 | 0.03 0.00 | -1.49 -1.52", "O2 | -0.95 1.32 -1.44 | 0.17 0.01 -0.30 | 0.19 0.00 | -1.45 -1.53", "O3 | -1.79 -1.08 1.16 | 0.03 -0.17 0.24 | 0.22 0.00 | -1.44 -1.57", "Si2 | -3.24 -0.63 1.64 | 0.06 -0.08 0.06 | 0.02 0.00 | 3.33 3.31", "O4 | -4.21 -0.10 0.44 | 0.06 -0.06 0.03 | 0.00 0.00 | -1.68 -1.68", "O5 | -1.67 2.53 -3.54 | -0.14 0.10 -0.12 | 0.01 0.00 | -1.68 -1.68"]}, "curves_in_HSE06": {"columns": "x | Q in u½Å | the cell's energy in eV above its own minimum, of As_Si–N_O(-1) | of As_Si–N_O(-2). Brackets mark a point that the curve leaves out, as one charge's electrons are changing their state there or before it, and a dash one that wasn't obtained.", "points": ["-1.27 | -4.85 | 2.501 | –", "-0.92 | -3.53 | 1.389 | (4.565)", "-0.62 | -2.35 | 0.610 | (3.587)", "-0.32 | -1.21 | 0.157 | 2.544", "0.00 | 0.00 | 0.000 | 1.488", "0.25 | 0.95 | 0.089 | 0.829", "0.50 | 1.91 | 0.339 | 0.362", "0.75 | 2.86 | 0.726 | 0.088", "1.00 | 3.82 | 1.227 | 0.000", "1.31 | 5.01 | 1.980 | 0.131", "1.67 | 6.39 | 2.981 | 0.587", "2.05 | 7.84 | (4.175) | 1.388", "2.46 | 9.40 | – | 2.590"]}, "host_crystal": {"primitive_cell_Å": ["4.9192 0.0000 0.0000", "-2.4596 4.2602 0.0000", "0.0000 0.0000 5.4160"], "supercell_matrix": [[-2, 1, 0], [-2, -3, 0], [2, 1, 2]], "nearest_image_Å": 13, "means_over_directions_in_r²SCAN": {"optical_permittivity": 2.4, "static_permittivity": 4.5, "mean_longitudinal_optical_phonon_meV": 124}, "masses_of_one_band_and_valley_in_HSE06": {"electron": {"density_of_states": 0.49, "harmonic_mean": 0.49}, "hole": {"density_of_states": 4.2, "harmonic_mean": 3.0}}}, "notes_on_the_results": {"notes_with_values_in_HSE06_unless_they_name_another_method": ["As_Si–N_O(-1) is never the lowest charge (a negative U), by at least 0.40 eV: 0 and -2 are equal at 5.99 eV from the valence band's edge.", "This As_Si–N_O(-2) lies 0.40 eV above the lowest that was found at that charge, and so is metastable. The level between the two charges' lowest states is at 5.59 eV from the valence band's edge.", "In the search for starts this pair at -2 lay above its separated parts at every Fermi level, so there it isn't bound, and would last only while they can't move.", "A level that involves a strongly relaxed state can depend on the cell. "]}, "run_times": ["HSE06 relaxation and search for lower electronic states in our DFT code, 4 runs (144 atoms): 19 to 50 s each on one H100.", "HSE06 in our DFT code: both charges' relaxations, the points of both curves, and the searches for lower electronic states (144 atoms): 205 s on one H100.", "HSE06 relaxation of the perfect supercell, and band edges in the primitive cell, in our DFT code (144 atoms): 15 s on one H200.", "HSE06 electron–phonon couplings with the band edges in our DFT code (144 atoms): 120 s on one H100.", "DD-r²SCAN in our DFT code: both charges' relaxations, the points of both curves, and the searches for lower electronic states (144 atoms): 186 s on one H100.", "DD-r²SCAN relaxation of the perfect supercell, and band edges in the primitive cell, in our DFT code (144 atoms): 14 s on one H200.", "HISS in our DFT code: both charges' relaxations, the points of both curves, and the searches for lower electronic states (144 atoms): 167 s on one H100.", "HISS relaxation of the perfect supercell, and band edges in the primitive cell, in our DFT code (144 atoms): 24 s on one H200.", "r²SCAN in our DFT code: both charges' relaxations, the points of both curves, and the searches for lower electronic states (144 atoms): 573 s on 32 vCPUs (AMD EPYC 9755).", "r²SCAN relaxation of the perfect supercell, and band edges in the primitive cell, in our DFT code (144 atoms): 10 s on 32 vCPUs (AMD EPYC)."]}